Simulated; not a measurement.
{"material": "amorphous As₂₄Sb₂₁Ge₉Se₄₆", "nominal_atomic_percent": {"As": 24.0, "Ge": 9.0, "Sb": 21.0, "Se": 46.0}, "how_its_cells_were_made": "A learned potential (a NEP) cooled 6 melts of about 100 atoms (starting temperature 1200 K) at 0.7 K/ps, under 0.3 GPa, and another, PET-MAD, annealed them. VASP, in r²SCAN+rVV10 without spin, then relaxed each glass's atoms and volume at 0 K. The melts were cooled under a load, which was chosen to bring six trial glasses near their measured densities. So fast a quench leaves more disorder than a real glass has, and the composition may really crystallise or unmix.", "cell": "Number 5 of 6. One cell's values scatter about the glass's.", "atoms_in_the_cell": {"As": 23, "Ge": 9, "Sb": 21, "Se": 45}, "structure": {"method": "A learned potential's quench, last relaxed in r²SCAN+rVV10 by our DFT code.", "cubic_cell_side_angstrom": 14.295, "positions_angstrom": {"As": [[6.94, 13.23, 2.56], [9.44, 0.3, 5.68], [7.24, 1.15, 4.94], [8.6, 0.18, 8.04], [7.09, 3.33, 7.76], [8.9, 12.33, 12.35], [9.72, 7.3, 0.88], [7.93, 3.56, 5.42], [0.23, 9.58, 3.11], [12.08, 7.36, 4.73], [6.37, 1.0, 7.3], [13.9, 5.84, 4.0], [7.64, 4.1, 2.1], [6.73, 11.31, 11.69], [10.9, 13.64, 2.68], [7.8, 12.3, 4.62], [12.21, 11.07, 5.75], [7.85, 12.12, 8.0], [0.62, 7.31, 2.28], [10.18, 2.81, 6.07], [12.79, 0.82, 3.68], [13.71, 9.09, 5.42], [6.24, 12.85, 9.82]], "Ge": [[10.2, 1.34, 11.76], [3.56, 7.24, 10.06], [12.33, 8.4, 11.31], [11.76, 7.99, 8.28], [13.26, 9.45, 14.05], [9.46, 5.6, 13.43], [2.77, 4.05, 11.82], [10.64, 9.9, 7.22], [10.97, 2.51, 3.78]], "Sb": [[13.51, 12.07, 7.91], [2.71, 0.73, 0.08], [9.45, 5.87, 3.06], [3.25, 13.25, 7.57], [6.46, 4.43, 11.87], [14.03, 14.08, 0.44], [11.37, 4.58, 11.77], [2.08, 3.83, 5.36], [13.75, 1.19, 11.56], [4.48, 13.28, 3.6], [4.72, 4.62, 7.64], [9.24, 10.26, 3.76], [7.09, 7.86, 0.67], [0.38, 1.45, 7.77], [4.87, 8.61, 6.55], [3.06, 7.09, 3.35], [4.63, 2.9, 3.03], [2.42, 7.85, 13.56], [2.81, 12.17, 1.43], [6.3, 11.07, 0.97], [3.44, 0.07, 11.53]], "Se": [[13.61, 1.96, 1.74], [4.36, 11.46, 9.16], [1.21, 3.18, 13.28], [5.44, 6.15, 5.69], [8.2, 0.33, 12.57], [8.21, 3.61, 14.07], [9.39, 1.24, 2.46], [3.95, 8.52, 1.19], [0.56, 12.79, 2.53], [1.35, 6.34, 5.65], [11.47, 4.41, 2.38], [2.2, 3.86, 2.74], [13.98, 3.09, 5.84], [3.87, 2.45, 10.42], [6.0, 5.77, 1.88], [11.53, 2.5, 13.38], [4.08, 8.79, 11.76], [13.19, 7.19, 13.17], [5.33, 12.55, 13.2], [7.01, 9.1, 3.1], [7.72, 6.68, 12.11], [8.83, 11.33, 0.24], [12.59, 0.09, 7.12], [10.48, 7.38, 10.21], [3.63, 1.14, 4.75], [9.56, 3.26, 10.43], [3.35, 9.4, 4.6], [1.16, 10.23, 13.61], [4.99, 12.17, 5.89], [4.37, 5.06, 13.26], [11.56, 13.33, 0.4], [9.89, 11.27, 9.04], [5.08, 1.56, 0.88], [8.88, 8.94, 6.0], [11.61, 14.08, 10.73], [1.36, 11.84, 6.48], [12.38, 9.76, 1.92], [11.87, 6.14, 6.83], [1.77, 5.72, 10.43], [11.84, 10.44, 12.41], [13.76, 2.99, 9.65], [2.78, 8.23, 8.07], [1.13, 13.67, 10.45], [13.78, 8.6, 9.43], [5.65, 6.17, 9.54]]}}, "density": {"method": "The volume that VASP's r²SCAN+rVV10 gave after the learned potential's quench.", "known_error": "It was about 4% under the measured density in 32 chalcogenide glasses and films.", "g_per_cm3": 4.82}, "thermal_conductivity": {"method": "Calculated by the harmonic theory of Allen and Feldman, in r²SCAN+rVV10 without spin, by our plane-wave PAW DFT code. That relaxed the cell's atoms again at its volume, to 0.003 eV/Å, and found its force constants by perturbation theory, at 300 eV and Γ. They were interpolated to 4×4×4 wavevectors, with the long-ranged forces of the Born charges. A mode's diffusivity sums its couplings to the others by the heat flux, and we gave that sum's delta function a Gaussian's standard deviation of 0.38 meV, which is four spacings of the lower half of the modes. The modes have Bose–Einstein statistics, and the structure is frozen at every temperature. Anharmonicity, the long free paths of sound waves, any electrons' heat and a film's interfaces are left out.", "known_error": "It usually reads low, and it failed its check on changes. For about 35 chalcogenide glasses and films at room temperature, it gave a median of about 0.75 of the measured value, and 0.6 to 1.15 for eight in ten. Most bulk selenides read about 0.7, as did Ge₂Sb₂Te₅, the best-measured film, while one laboratory's films and two Te-rich glasses mostly read high. It followed the changes among bulk Ge–Ga–Se glasses, but among like tellurides it did worse than assuming none. Other temperatures are unchecked, and many such glasses soften or crystallise below 600 K.", "at_300_k_w_per_m_k": 0.157, "along_x_y_and_z_at_300_k_w_per_m_k": [0.158, 0.138, 0.176], "by_temperature_w_per_m_k": {"100 K": 0.143, "150 K": 0.151, "200 K": 0.155, "250 K": 0.156, "300 K": 0.157, "400 K": 0.158, "500 K": 0.159, "600 K": 0.159}}, "dielectric_response": {"method": "Perturbation theory in r²SCAN+rVV10 by our DFT code, on one shifted k-point, with the ions' part from the harmonic modes at Γ. One soft mode can dominate that part in a cell.", "known_error": "These weren't checked against measurements, and defect levels in a quenched cell's gap can inflate them. In 99 chalcogenide cells the electronic constant was a median 6% above that of a method in VASP, and the static one 9%. In this cell, the program warned that the k-points may be too few for this response.", "electronic_dielectric_constant": 10.6, "static_dielectric_constant": 18.8, "mean_born_charges_e": {"As": 0.15, "Ge": 2.34, "Sb": 2.43, "Se": -1.68}}, "run_times": ["r²SCAN+rVV10 relaxation, perturbation theory with a field and Allen–Feldman sums in our DFT code (98 atoms): 1,100 s on 16 vCPUs (AMD EPYC)."]}